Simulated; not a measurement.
{"formula": "GeOSe", "space_group": "P2_1/c", "property": "Seebeck coefficient against doping and temperature", "of": {"carriers": "electrons"}, "method": {"name": "Boltzmann equation at a constant relaxation time, on r²SCAN's bands with spin–orbit coupling and without rVV10", "program": "The DFT code and BoltzTraP2 26.3.1", "known_error": "In our only tests with gaps over 1 eV in r²SCAN, on three oxides and TiCoSb, whose gaps reach 2.2 eV, it fell short of all 14 measured coefficients, typically by a third."}, "notes": ["BoltzTraP2 interpolated the bands from 221 k-points that symmetry leaves distinct, and misses further points near the edges by about 1 meV.", "Each mass is that of one parabolic band with as many electrons and the same conductivity or Seebeck coefficient.", "While one sign of carrier conducts, the coefficient depends on how the relaxation time changes with energy, and not on its length. The second set of values has scattering in proportion to the density of states, which in doped crystals missed measurements by more, nearly always falling short, and sometimes had the wrong sign.", "Doping only moves the Fermi level in the static crystal's bands, which is crude at 10²¹ per cm³. Phonon drag and polarons are left out, and whether the crystal can be so doped or so heated isn't calculated.", "The remaining notes are on the crystal's structure and ground state.", "The gap in r²SCAN+rVV10 is typically 20 to 30% too narrow, by our tests."], "caution": "Some of these results are doubtful; see the notes after them.", "structure": {"cell": {"a": 7.52, "b": 4.986, "c": 7.128, "beta": 102.85}, "sites": [["Ge", "4e", 0.139, 0.1841, 0.2831], ["O", "4e", 0.0664, 0.6471, 0.7185], ["Se", "4e", 0.3357, 0.1806, 0.5893]], "relaxed_in": "r²SCAN+rVV10", "starting_structure": "a calculated one from the Alexandria database"}, "values": {"net_doping_per_cm3": [1e+18, 1e+19, 1e+20, 1e+21], "seebeck_coefficient_microvolt_per_K": {"300 K": [-409, -223, -89, -22], "600 K": [-521, -327, -154, -47], "900 K": [-584, -387, -202, -73]}, "seebeck_coefficient_with_scattering_by_density_of_states_microvolt_per_K": {"300 K": [-336, -153, -47, 19], "600 K": [-442, -250, -96, 13], "900 K": [-506, -311, -135, -1]}, "seebeck_coefficient_by_axis_microvolt_per_K": {"best conducting": {"300 K": [-413, -227, -91, -24], "600 K": [-525, -330, -156, -49], "900 K": [-586, -390, -204, -76]}, "second": {"300 K": [-408, -222, -87, -14], "600 K": [-518, -323, -150, -33], "900 K": [-577, -380, -194, -53]}, "third": {"300 K": [-370, -182, -76, -37], "600 K": [-493, -302, -158, -79], "900 K": [-590, -396, -229, -111]}}, "conductivity_over_relaxation_time_1e18_per_ohm_m_s": {"300 K": [0.08, 0.79, 7.1, 49], "600 K": [0.073, 0.72, 6.8, 47], "900 K": [0.067, 0.66, 6.3, 45]}, "conductivity_over_relaxation_time_by_axis_1e18_per_ohm_m_s": {"best conducting": {"300 K": [0.16, 1.6, 15, 100], "600 K": [0.15, 1.5, 14, 99], "900 K": [0.14, 1.4, 13, 95]}, "second": {"300 K": [0.067, 0.66, 5.8, 35], "600 K": [0.06, 0.59, 5.5, 33], "900 K": [0.054, 0.53, 5.0, 30]}, "third": {"300 K": [0.014, 0.13, 0.71, 8.8], "600 K": [0.0096, 0.092, 0.73, 8.6], "900 K": [0.0083, 0.082, 0.76, 8.5]}}, "fermi_level_above_the_conduction_band_bottom_eV": {"300 K": [-0.05, 0.01, 0.13, 0.45], "600 K": [-0.17, -0.05, 0.11, 0.44], "900 K": [-0.32, -0.14, 0.07, 0.42]}, "conductivity_mass_in_electron_masses": {"300 K": [0.35, 0.36, 0.4, 0.58], "600 K": [0.39, 0.39, 0.42, 0.6], "900 K": [0.42, 0.42, 0.45, 0.63]}, "seebeck_mass_in_electron_masses": {"300 K": [0.52, 0.54, 0.68, 0.74], "600 K": [0.62, 0.63, 0.68, 0.79], "900 K": [0.67, 0.68, 0.7, 0.84]}, "highest_power_factor_over_relaxation_time_1e10_W_per_m_K2_s": {"300 K": 5.7, "600 K": 16, "900 K": 29}, "doping_at_that_power_factor_per_cm3": {"300 K": 9e+19, "600 K": 1e+20, "900 K": 2e+20}, "seebeck_coefficient_at_that_power_factor_microvolt_per_K": {"300 K": -96, "600 K": -130, "900 K": -141}, "with_a_coefficient_of_at_least_100_microvolt_per_K": {"highest_power_factor_over_relaxation_time_1e10_W_per_m_K2_s": {"300 K": 5.7}, "doping_at_that_power_factor_per_cm3": {"300 K": 8e+19}, "seebeck_coefficient_at_that_power_factor_microvolt_per_K": {"300 K": -101}}, "gap_of_these_bands_eV": 2.32}, "ground_state": {"method": "r²SCAN+rVV10", "program": "dft", "energy_above_hull_meV_per_atom": 104, "magnetic_order": "none"}, "notes_on_the_results": {"notes": ["The bands have a gap of 2.32 eV, against a gap of 2.33 eV without spin–orbit coupling.", "Within 0.3 eV of their bottom, the conduction bands have minima at Γ (one valley).", "The values without an axis are for grains of all orientations side by side. In so low a symmetry the axes are the conductivity's principal ones, which are found anew at each doping and temperature. It can conduct under 5% as well along the third as it does at best, so the coefficient there is of little use.", "The highest power factor is sought among the dopings of 10¹⁷ to 10²¹ per cm³ that give the coefficient the carriers' own sign, and leave the Fermi level within 0.5 eV of the gap. At 300 K its coefficient is under 100 μV/K in size, so the carriers' own conduction of heat would leave a poor thermoelectric.", "The remaining notes are on the crystal's structure and ground state.", "The crystal's relaxation moved far from the starting structure."]}, "run_times": {"this_property": ["r²SCAN single point, 2 runs (12 atoms): 10 s (36 k-points) and 19 s (150 k-points) on 4 vCPUs (AMD EPYC).", "r²SCAN single point with band energies (12 atoms, 36 k-points, bands at 103 k-points): 11 s on 16 vCPUs (AMD EPYC).", "r²SCAN single point with band energies (12 atoms, 36 k-points, bands at 15 k-points): 10 s on 4 vCPUs (AMD EPYC).", "r²SCAN+SOC single point with band energies, 3 runs (12 atoms, 36 k-points): from 23 s (bands at 48 k-points) to 45 s (bands at 107 k-points) on 16 vCPUs (Intel Xeon), summing to 1.8 min.", "BoltzTraP2, band interpolation and Boltzmann transport (12 atoms, 9 bands, 221 irreducible k-points): 4 s on 4 vCPUs (AMD EPYC).", "BoltzTraP2, band interpolation and search for valleys (12 atoms, 9 bands, 221 irreducible k-points): 3 s on 4 vCPUs (AMD EPYC).", "Together these used 35 vCPU-minutes."]}}